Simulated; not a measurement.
{"formula": "NaPmS2", "space_group": "R-3m", "property": "Bader charges", "method": {"name": "r²SCAN, with Bader's analysis of the density", "program": "our DFT code", "known_error": "In our tests on ten compounds of lanthanides with 4f in the core, our DFT code's charge on the lanthanide was 0.03 to 0.08 e higher than VASP's, and no other element's differed by more."}, "notes": ["A Bader charge is not an oxidation state: in a salt it's usually smaller, and in an alloy it also counts how the atoms share the space.", "Our own script averages the atoms' charges, and gives any maximum of the density on a bond between two like atoms of a non-metal or metalloid to those atoms.", "The remaining notes are on the crystal's structure and ground state.", "Pm is calculated as trivalent, with its 4f electrons held in the core, so their moment and levels are left out. Its PAW file is pslibrary's, regenerated with an added f projector that was set by agreement with VASP.", "The gap in r²SCAN is usually too narrow, but the 4f levels that are left out, above all Pr's and Tb's, can really lie inside a wide gap, and make the real one narrower still."], "caution": "The crystal's structure or ground state is in some doubt; see the notes after the results.", "structure": {"cell": {"a": 4.092, "c": 19.912}, "sites": [["Na", "3a", 0, 0, 0], ["Pm", "3b", 0, 0, 0.5], ["S", "6c", 0, 0, 0.2447]], "relaxed_in": "r²SCAN", "starting_structure": "a calculated one from the Alexandria database"}, "values": {"mean_charges_e": {"Na": 0.87, "Pm": 1.95, "S": -1.41}, "mean_basin_volumes_Å3": {"Na": 9.5, "Pm": 18.3, "S": 34.2}}, "ground_state": {"method": "r²SCAN", "program": "our DFT code", "energy_above_hull_meV_per_atom": 0, "magnetic_order_without_4f_moments": "none"}, "notes_on_the_results": {"notes": ["The remaining notes are on the crystal's structure and ground state.", "Learned potentials relaxed some other structures of this formula and put them higher, and DFT didn't calculate them, so one may still be lower."]}, "run_times": {"this_property": ["Our DFT code, r²SCAN single point with Bader charges (4 atoms, 500 k-points): 9 s on 4 vCPUs (Intel Xeon)."]}}